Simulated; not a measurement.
{"formula": "Ba4P2O", "space_group": "I4/mmm", "property": "electronic permittivity and Born charges", "method": {"name": "HSE06 perturbation theory, with the ions held, on the structure from r²SCAN+rVV10", "program": "dft", "known_error": "In our tests of HSE06 on 19 crystals without moments, the electronic permittivity was typically 2% from the measured one, and at worst 35% too low."}, "notes": ["The indices and the reflectance, at normal incidence, hold well below the gap and above the vibrations, and the polarisability is by Clausius and Mossotti's relation. A single permittivity is a mean over directions, and the single index and the reflectance follow from the mean electronic permittivity. The principal indices are listed lowest first, and the birefringence is their spread.", "Tensors have x along a and y in the plane of a and b, and a Born tensor is that of the atom at its site's listed position, with a row for each direction of the field. An element's sites are numbered in the structure's order."], "caution": "Some of these results are doubtful; see the notes after them.", "values": {"electronic_permittivity": 6.89, "refractive_index": 2.63, "principal_refractive_indices": [2.577, 2.65, 2.65], "birefringence": 0.073, "reflectance_below_the_gap": 0.201, "electronic_polarisability_Å3_per_formula_unit": 34.7, "electronic_permittivity_tensor": [[7.02, 0, 0], [0, 7.02, 0], [0, 0, 6.64]], "born_charges_e": [{"site": "Ba1", "mean": 2.64, "tensor": [[2.87, 0, 0], [0, 2.82, 0], [0, 0, 2.24]]}, {"site": "Ba2", "mean": 2.56, "tensor": [[2.49, 0, 0], [0, 2.49, 0], [0, 0, 2.71]]}, {"site": "P", "mean": -3.64, "tensor": [[-3.64, 0, 0], [0, -3.64, 0], [0, 0, -3.63]]}, {"site": "O", "mean": -3.14, "tensor": [[-3.38, 0, 0], [0, -3.38, 0], [0, 0, -2.65]]}]}, "structure": {"cell": {"a": 5.099, "c": 16.866}, "sites": [["Ba", "4c", 0, 0.5, 0], ["Ba", "4e", 0, 0, 0.1768], ["P", "4e", 0, 0, 0.3647], ["O", "2a", 0, 0, 0]], "relaxed_in": "r²SCAN+rVV10", "starting_structure": "a calculated one from the Alexandria database"}, "ground_state": {"method": "r²SCAN+rVV10", "program": "dft", "energy_above_hull_meV_per_atom": 12, "magnetic_order": "none"}, "notes_on_the_results": {"notes": ["Those differ slightly, which adds to the error of any difference between the runs, and can by itself fail a check.", "The field's first k-mesh was too coarse, so HSE06's response is from a finer one.", "Where the gap without exact exchange is narrow or closed, as it is here, HSE06's electronic permittivity can be far off.", "The structure's stability wasn't tested in HSE06. In r²SCAN+rVV10 a vibration at Γ is imaginary, at 101i cm⁻¹.", "The remaining notes are on the crystal's structure and ground state.", "The crystal lies 12 meV per atom above another structure of this formula, one from the Materials Project in space group Cmce.", "At its size, the gap in r²SCAN+rVV10 is typically 20 to 40% too narrow, by our tests, and can be under half the real one."]}, "run_times": {"this_property": ["HSE06 single point (7 atoms, 36 k-points): 6 s on 16 vCPUs (AMD EPYC).", "HSE06 DFPT permittivity and Born charges with their ground state (7 atoms, 36 k-points): 7.1 min on 16 vCPUs (AMD EPYC).", "r²SCAN DFPT permittivity and Born charges with their ground state (7 atoms, 36 k-points): 2.1 min on 4 vCPUs (Intel Xeon).", "r²SCAN DFPT permittivity and Born charges with their ground state (7 atoms, 100 k-points, 11×11×11 k-mesh for the density and further k-points of its own for the field's response): 42 s on 16 vCPUs (AMD EPYC).", "HSE06 DFPT permittivity and Born charges with their ground state (7 atoms, 147 k-points, further k-points of its own for the field's response): 57 s on 32 vCPUs (AMD EPYC).", "Together these used 2.8 vCPU-hours."]}}